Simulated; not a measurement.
{"formula": "KF", "space_group": "Fm-3m", "property": "relaxed structure and ground state", "method": {"name": "r²SCAN-L", "program": "VASP 6.6.1", "in_general": "The crystal is relaxed with density functional theory in VASP, a plane-wave PAW code, using r²SCAN-L, a meta-GGA functional that takes the density's Laplacian in place of the orbitals' kinetic energy, with spin. DFT starts from a learned potential's guess (PET-MAD or PET-OMat) where that lies near the starting structure, and from the starting structure too where the guess goes far. A few collinear magnetic orders are tried wherever a moment survives, and the relaxation keeps the starting symmetry unless such an order lowers it. All this is at 0 K, for perfectly ordered crystals, without zero-point energy, spin–orbit coupling, a Hubbard U or long-range dispersion forces. VASP gives the energies, forces and stresses, and our own optimiser moves the atoms and the cell, with the stress corrected for the finite cutoff. With moments it converges badly in VASP at these settings. In our tests on 16 small magnets a tenth of its runs failed, and only four crystals had a result after four or more hours on 16 CPUs. Four elements that it doesn't take here converged in it to energies that seem too low by over 0.1 eV per atom, and a compound could do the same.", "caveats": ["In our tests this functional took one or more elements, which it isn't run on, to energies that seem too low by over 0.1 eV per atom. A compound could do the same."]}, "values": {"volume_Å3_per_atom": 18.7, "density_g_per_cm3": 2.58, "formation_energy_eV_per_atom": -2.816, "band_gap_eV": 6.4, "least_direct_gap_eV": 6.4, "magnetic_order": "none"}, "structure": {"cell": {"a": 5.309}, "sites": [["K", "4a", 0, 0, 0], ["F", "4b", 0.5, 0.5, 0.5]], "relaxed_in": "r²SCAN-L", "starting_structure": "a measured one from the Crystallography Open Database", "before_relaxation": {"space_group": "Fm-3m", "cell": {"a": 5.347}, "sites": [["K", "4a", 0, 0, 0], ["F", "4b", 0.5, 0.5, 0.5]]}}, "measured": ["Measured at an unlisted temperature: a = 5.347 Å (Wyckoff, Crystal Structures, volume 1, 1963; COD 9008652). The relaxed volume is 2.1% smaller."], "notes_on_the_results": {"notes": ["Relaxed KF: space group Fm-3m, 2 atoms in the primitive cell, 18.70 Å³ per atom, 2.58 g/cm³", "Neighbours: K has 6 F at 2.65 Å [KF₆ octahedron]. F has 6 K at 2.65 Å. The shortest K–K distance is 3.75 Å.", "Formation energy: −2.816 eV per atom, from bcc K (space group Im-3m) and F₂ molecules.", "Magnetism: no moments survive from a start with parallel spins.", "Band gap (r²SCAN-L): 6.40 eV, direct, at Γ."]}, "run_times": {"this_calculation": ["VASP, r²SCAN-L single point, 2 runs (2 atoms): 21 s (5×5×5 k-mesh, spin-polarised, light settings) and 23 s (8×8×8 k-mesh) on 4 vCPUs (AMD EPYC).", "The learned potential PET-OMat, finite-difference Hessian to precondition DFT's relaxation (2 atoms): 10 s on 4 vCPUs (AMD EPYC).", "VASP, r²SCAN-L relaxation (2 atoms, 5×5×5 k-mesh, 3 steps): 44 s on 4 vCPUs (AMD EPYC).", "VASP, r²SCAN-L single point with band energies (2 atoms, 6×6×6 k-mesh, bands at 70 k-points): 43 s on 4 vCPUs (AMD EPYC).", "Together these used 9.4 vCPU-minutes."]}}